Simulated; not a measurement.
{"formula": "Na5SbO5", "space_group": "C2/c", "property": "relaxed structure and formation energy", "method": {"name": "r²SCAN", "program": "dft", "known_error": "On oxides and halides in our tests, it missed measured formation enthalpies by 0.07 eV per atom and volumes by 1% on average. Its competing phases and elements may have used any of our builds. Put on one zero, their energies agreed within 0.13 meV per atom in nine of ten, but about one magnetic run in fifty ended in another state."}, "notes": ["A learned potential took the relaxation's first steps, and DFT finished it. No distortion of lower symmetry was looked for, except any that an order of spins or orbitals brings, so the crystal may be unstable against one.", "The values with spin–orbit coupling rest on a further run, with no atom moved. All the others leave it out.", "The hull is built from a list of measured and predicted phases of these elements, in the same method. Most of those were relaxed by a learned potential and then loosely by DFT, which in a few left the potential's cell as it was.", "A label such as Na1 counts that element's sites, in the structure's order.", "The formation energy is relative to bcc Na, rhombohedral Sb and O₂ molecules.", "The gap in r²SCAN is typically 20 to 30% too narrow, by our tests."], "structure": {"cell": {"a": 6.317, "b": 9.993, "c": 10.154, "beta": 107.46}, "sites": [["Na", "4e", 0, 0.169, 0.25], ["Na", "8f", 0.1633, 0.3511, 0.0779], ["Na", "8f", 0.1706, 0.1173, 0.5515], ["Sb", "4e", 0, 0.5944, 0.25], ["O", "4e", 0, 0.4019, 0.25], ["O", "8f", 0.1371, 0.3402, 0.6138], ["O", "8f", 0.204, 0.111, 0.1057]], "relaxed_in": "r²SCAN", "before_relaxation": {"source": "a guess, made by putting other elements into another crystal's structure, and relaxing or resizing it with learned potentials", "space_group": "C2/c", "cell": {"a": 6.326, "b": 9.837, "c": 10.24, "beta": 107.83}, "sites": [["Na", "4e", 0, 0.1657, 0.25], ["Na", "8f", 0.1627, 0.3575, 0.0771], ["Na", "8f", 0.169, 0.1198, 0.5524], ["Sb", "4e", 0, 0.5938, 0.25], ["O", "4e", 0, 0.3988, 0.25], ["O", "8f", 0.1395, 0.3479, 0.613], ["O", "8f", 0.2039, 0.1136, 0.106]]}}, "values": {"formation_energy_eV_per_atom": -1.71, "energy_above_hull_meV_per_atom": 0, "cohesive_energy_eV_per_atom": 3.72, "band_gap_eV": 2.3, "gap_is_direct": true, "least_direct_gap_eV": 2.3, "density_g_per_cm3": 3.44, "volume_Å3_per_atom": 13.9, "magnetic_order": "none", "formation_energy_with_spin_orbit_eV_per_atom": -1.707, "band_gap_with_spin_orbit_eV": 2.3, "least_direct_gap_with_spin_orbit_eV": 2.3, "dimensions_of_bonding": 3, "is_polar": false, "nearest_neighbours_Å": {"Sb–O": 1.92, "Na–O": 2.28}, "neighbours": {"Na1": "5 O (4 at 2.30 and 1 at 2.33 Å)", "Na2": "5 O (4 at 2.28 to 2.42 and 1 at 3.12 Å) and 3 Na (1 at 2.92, 1 at 2.97 and 1 at 3.06 Å) [2 more O at 3.48 to 3.56 Å]", "Na3": "5 O (2 at 2.34, 1 at 2.39 and 2 at 2.43 Å) [NaO₅ square pyramid]", "Sb": "5 O (1 at 1.92, 2 at 1.95 and 2 at 2.01 Å)", "O1 and O3": "1 Sb at 1.92 to 2.01 Å and 5 Na at 2.29 to 2.43 Å", "O2": "1 Sb at 1.95 Å and 5 Na (4 at 2.28 to 2.39 and 1 at 3.12 Å)"}, "shortest_distances_of_other_pairs_Å": {"Na–Sb": 3.22}, "lowest_mixture_of_other_formulas": [{"formula": "Na3SbO4", "space_group": "P2/c", "share_of_atoms": 0.727, "formation_energy_eV_per_atom": -1.829, "structure_is_from": "the Materials Project"}, {"formula": "Na2O", "space_group": "Fm-3m", "share_of_atoms": 0.273, "formation_energy_eV_per_atom": -1.356, "structure_is_from": "the Materials Project"}], "energy_above_that_mixture_meV_per_atom": -10}, "notes_on_the_results": {"notes": ["Through their 5 O, Na1 and Na2 each share edges with 6 Na and 2 Sb, and corners with 8 Na (Na–O–Na 89 to 160°) and 1 Sb. Through its 5 O, Na3 shares edges with 7 Na and 1 Sb, and corners with 6 Na (Na–O–Na 89 to 171°) and 3 Sb. Through its 5 O, Sb shares edges with 8 Na, and corners with 9 Na.", "Another structure of this formula, one from the Materials Project in space group C2, lies 10 meV per atom above the crystal.", "The relaxed crystal is itself among the listed phases, one built by analogy with a form of Na₅TaO₅.", "No moments survive from a start with parallel spins.", "The band gap is direct, at Γ."]}, "run_times": {"relaxation_and_ground_state": ["The learned potential PET-MAD, first guess at the structure, which DFT may not use (22 atoms): 13 s on 4 vCPUs (AMD EPYC).", "r²SCAN single point, 2 runs (22 atoms): 16 s (45 k-points, spin-polarised) and 17 s (135 k-points) on 16 vCPUs (Intel Xeon).", "r²SCAN single point (22 atoms, 24 k-points): 10 s on 4 vCPUs (Intel Xeon).", "r²SCAN relaxation (22 atoms, 45 k-points, 7 steps): 15 s on 16 vCPUs (Intel Xeon).", "r²SCAN single point with band energies (22 atoms, 45 k-points, bands at 75 k-points): 17 s on 16 vCPUs (Intel Xeon).", "r²SCAN single point with band energies (22 atoms, 45 k-points, bands at 5 k-points): 20 s on 4 vCPUs (Intel Xeon).", "r²SCAN+SOC single point with band energies (22 atoms, 24 k-points, bands at 11 k-points): 26 s on 16 vCPUs (Intel Xeon).", "Together these used 27 vCPU-minutes."]}}